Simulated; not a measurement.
{"fragment": "CH3C(CH2)C(CH3)CH3", "formula": "C6H11", "face": "Ru(10-11)", "about": "Part of a network of reactions for the thermal atomic layer deposition of Ru on itself. The slab was cut from the crystal at rev-vdW-DF2's lattice (a = 2.711, c = 4.276 Å), and is 6.5 Å thick, with its lowest 50% of atoms held. In rev-vdW-DF2 its surface energy is 10% above that of the lowest face that was tried, (0001). In rev-vdW-DF2's tests of this slab with Cl, CO and an adatom, a finer k-mesh than the energies' moved an energy of adsorption by up to 0.02 eV (1.0%), a wider cell (where the site was the same) by 0.008 eV (0.4%), and more held layers by 0.09 eV (4.8%), where the percentages are of those energies' mean size.", "method": "Plane-wave PAW DFT. rev-vdW-DF2 made the structures and vibrations, from starts that learned potentials proposed, and r²SCAN+rVV10, optB88-vdW and RPBE are single points on those structures. optB88-vdW is close kin to rev-vdW-DF2, so their agreement shows little, and RPBE has no dispersion, so it binds large fragments too weakly. A star marks what is adsorbed. Each fragment is alone in its cell on a clean face, where a film that grows is crowded and rough. Energies are electronic, with no zero-point energy unless they say so. The slab is Ru56, with its lowest 28 atoms held, in a cell of 0.93 nm² by 25 Å, with a dipole correction. Its k-mesh is 2×2 shifted for structures and 3×3 for energies, which are extrapolated from a Gaussian smearing of 0.2 eV. Each energy had a search for lower electronic states. rev-vdW-DF2's also tested for a magnet, and the other methods have spin only where it found one. Free molecules and solids were relaxed in rev-vdW-DF2 too, in cells and meshes of their own, and each method has one cutoff for them and the slab. Atoms count as bonded within 1.22 times the sum of their covalent radii plus 0.1 Å, and hollows of different stacking aren't told apart. Wavenumbers are with the slab held still, so by the reduced mass the stretch of a bond to one of its atoms is too low, by up to about half where that atom is much the lighter.", "search": "The learned potential PET-MAD relaxed 112 starts, which were made by docking it at random sites. It then tried 96 changes to the lowest. Another learned potential relaxed 144 more starts. DFT relaxed 5 of the proposed structures.", "known_errors": ["Against 9 binding energies of H, O and small molecules on Ru, Rh and Ir, derived from measurements, the mean absolute error was 0.33 eV (29% of the mean size) in rev-vdW-DF2, 0.49 (43%) in r²SCAN+rVV10, 0.33 (29%) in optB88-vdW and 0.29 (25%) in RPBE. In rev-vdW-DF2, all of them were too strong. RPBE's error is mostly that of NH₃ and two alkanes, which it binds too weakly or not at all. In rev-vdW-DF2, 7 differences between them of over 0.2 eV (0.61 on average) were 25% off, and 100% had the right sign. So rev-vdW-DF2 missed our pass mark (0.2 eV and 25%, with differences under 50% off and 85% right in sign). Trends between faces are barely tested. No measured case had a halogen, a precursor or a large ligand, or was on Mo or a compound.", "A random 75 early fragments were searched again, about three times as hard and from another seed. In rev-vdW-DF2 that found a state over 0.1 eV lower (3% of a mean formation energy) in 6 of them, by at most 0.8 eV. The larger ones among them had had about 50 to 65 starts on PET-MAD, where later ones have 112."], "first_starts_that_became_something_else_on_PET-MAD": {"CH3C(CH)C(CH3)CH3* + H*": 1, "dmbd* + H*": 1}, "formation_energy_eV": {"reaction": "6 CH4(g) → CH3C(CH2)C(CH3)CH3* + 6.5 H2(g)", "rev-vdW-DF2": 3.08, "r²SCAN+rVV10": 3.33, "optB88-vdW": 3.14, "RPBE": 5.52, "range": "2.44 eV, 65% of their mean size (0.25 eV without RPBE)", "signs": "agree"}, "in_rev-vdW-DF2": {"bonded": "C to 3 Ru; C to 1 Ru (×2)", "bonds_to_the_slab_Å": {"C1–Ru(s)": [2.29, 2.34, 2.39], "C4–Ru(s)": [2.14], "C9–Ru(s)": [2.27]}, "own_bonds_Å": {"C1–C4": 1.47, "C4–C5": 1.51, "C4–C9": 1.44, "C9–C10": 1.51, "C9–C14": 1.52}, "bader_charge_e": -0.34, "bader_charges_e": {"C1": -0.3, "C4": -0.08, "C5": 0.01, "C9": -0.08, "C10": 0.02, "C14": 0.02}, "work_function_eV": {"clean": 5.2, "with_it": 4.19}, "d_band_centre_of_the_bonded_atoms_when_clean_eV": -1.38, "largest_move_of_a_slab_atom_Å": 0.21, "wavenumbers_cm-1": "61 82 96 160 166 175 200 237 256 264 336 375 391 447 468 535 563 681 861 918 960 964 974 992 1016 1033 1123 1145 1214 1295 1342 1348 1354 1371 1392 1406 1413 1420 1427 1447 2649 2693 2846 2872 2885 2905 2932 2937 2979 3003 3027", "poses_and_their_eV_above_it_on_the_structures_mesh": [["C to 3 Ru; C to 1 Ru (×2)", 0.0], ["C to 2 Ru; C to 1 Ru (×2)", 0.06], ["C to 3 Ru; C to 1 Ru (×2)", 0.09], ["C to 3 Ru; C to 1 Ru (×2)", 0.12], ["C to 2 Ru; H to 1 Ru; C to 1 Ru (×2)", 0.13]], "structure_Å": "C1 0.00 0.00 1.70; H2 0.58 0.90 2.05; H3 -1.09 0.22 1.87; C4 0.40 -1.31 2.23; C5 -0.69 -2.17 2.84; H6 -1.66 -2.00 2.34; H7 -0.47 -3.24 2.80; H8 -0.80 -1.89 3.91; C9 1.79 -1.64 2.34; C10 2.16 -3.02 2.84; H11 1.54 -3.83 2.40; H12 3.21 -3.25 2.60; H13 2.04 -3.08 3.94; C14 2.80 -0.60 2.80; H15 2.59 0.42 2.46; H16 2.83 -0.60 3.91; H17 3.82 -0.85 2.46; Ru(s) -1.19 -0.03 -0.26; Ru(s) 1.06 -1.44 0.20; Ru(s) 1.03 1.36 0.02"}, "run_times": ["a search for a fragment's poses with the learned potential PET-MAD (73 atoms): 391 s on 16 vCPUs (AMD EPYC).", "relaxations with a learned potential, and not DFT (73 atoms): 18 s on one shared H100.", "rev-vdW-DF2 relaxation of a slab, 6 runs (56 to 73 atoms): 27 to 541 s each on 16 vCPUs (AMD EPYC, Intel Xeon).", "rev-vdW-DF2 single point on a slab, with a search for lower electronic states, 4 runs (56 to 73 atoms): 19 to 831 s each on 16 vCPUs (AMD EPYC, Intel Xeon).", "r²SCAN+rVV10 single point on a slab, with a search for lower electronic states, 2 runs (56 to 73 atoms): 107 to 169 s each on 16 vCPUs (AMD EPYC, Intel Xeon).", "optB88-vdW single point on a slab, with a search for lower electronic states, 2 runs (56 to 73 atoms): 51 to 68 s each on 16 vCPUs (AMD EPYC, Intel Xeon).", "RPBE single point on a slab, with a search for lower electronic states, 2 runs (56 to 73 atoms): 29 to 140 s each on 16 vCPUs (AMD EPYC, Intel Xeon).", "rev-vdW-DF2 force constants of an adsorbate by finite differences in the DFT code, 3 runs (73 atoms): 293 to 869 s each on 16 vCPUs (AMD EPYC, Intel Xeon)."]}